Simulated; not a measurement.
{"formula": "LaNi3AuGa", "space_group": "P2/m", "property": "optical response and colour of a metal", "method": {"name": "r²SCAN", "program": "dft", "known_error": "In our tests on 21 metals, its reflectance near 633 nm missed the measured one by 4 percentage points in the median, but by 19 to 28 in copper, TiN and AuAl₂, and in an earlier test by 38 in VN."}, "notes": ["The spectrum is that of independent particles, without local fields or spin–orbit coupling. The free electrons' damping isn't calculated, but taken as 0.1 eV. The transitions between bands are smeared by 0.1 eV, and their lifetimes, which would smooth peaks and dips, are left out.", "A reflectance is a flat surface's at normal incidence, and the colour is that of its mirror reflection in daylight. They and ε are means over polarisations. The film is free-standing and has that mean ε, and the sunlight is AM1.5G. The sphere is far smaller than the wavelength, and a value for a range is a mean over photon energy.", "r²SCAN misplaces the f levels of La, so the transitions from or to them are unreliable.", "The lowest plasmon is taken as the first energy at which ε₁ rises through zero with an ε₂ under 2, or under 5 if that zero is sharp. The strongest peak of energy loss can lie far higher. Over 8 eV ε₁ often grazes zero, so the plasmon can be many eV wide, and another zero could have counted. Its energy hasn't been tested against measurement."], "structure": {"cell": {"a": 4.984, "b": 4.09, "c": 5.324, "beta": 117.64}, "sites": [["La", "1a", 0, 0, 0], ["Ni", "1h", 0.5, 0.5, 0.5], ["Ni", "2m", 0.3093, 0, 0.6148], ["Au", "1e", 0.5, 0.5, 0], ["Ga", "1f", 0, 0.5, 0.5]], "relaxed_in": "r²SCAN", "starting_structure": "a calculated one, made by putting other elements into a structure from the Materials Project or the Crystallography Open Database and relaxing it with the learned potential PET-OMat"}, "values": {"unscreened_plasma_energy_of_free_electrons_eV": 4.08, "least_unscreened_plasma_energy_over_polarisations_eV": 3.37, "polarisation_of_plasmon_and_onset": "in the direction in which the crystal conducts best", "lowest_plasmon_eV": 13.22, "interband_onset_eV": null, "reflectance_percent": {"450 nm": 52, "550 nm": 60, "633 nm": 62, "650 nm": 62}, "permittivity_at_633_nm": {"ε1": -7.1, "ε2": 20}, "interband_ε2": {"0.5 eV": 84, "0.75 eV": 52, "1 eV": 41, "1.25 eV": 31, "1.5 eV": 25, "2 eV": 19, "3 eV": 9.9, "5 eV": 6.0}, "plasmonic_quality_−ε1/ε2_at_633_nm": 0.35, "colour_CIELAB": {"L*": 82, "a*": -1, "b*": 6, "C*": 6}, "sunlight_absorbed_by_an_opaque_piece_percent": 37, "daylight_through_a_10_nm_film_percent": 26, "width_of_hyperbolic_range_eV": 0.0, "absorption_of_a_small_sphere_in_water_um2_per_um3": {"400 to 700 nm": 20, "700 to 1350 nm": 4.9}, "mean_interband_ε2_from_800_to_2500_nm": 43}, "ground_state": {"method": "r²SCAN", "program": "dft", "energy_above_hull_meV_per_atom": 34, "magnetic_order": "none"}, "notes_on_the_results": {"notes": ["The free electrons' plasma energy is 4.08 eV (4.4 at 54° from a, 4.4 along b and 3.4 at 26° from c). The plasmon is given for light polarised in the direction in which the crystal conducts best. That polarisation's ε₁ first rises through zero at 3.01 eV, but with an ε₂ of 12 that is too damped to count as a plasmon. The lowest zero that is sharp, or has little loss, is the plasmon at 13.22 eV.", "For light polarised in the direction in which the crystal conducts best, the ε₂ of the transitions between bands is already over 1 at 0.3 eV, the lowest energy that is looked at, so no onset is given. A clear window, in which it stays under 1 just above the plasmon, is looked for only where the plasmon lies under 5 eV.", "At 633 nm, depending on the polarisation, the reflectance runs from 59 to 64%, a contrast of 5 points.", "The absorption of a small sphere of it in water has no strong, clear peak between 0.5 and 5 eV, but rises to 76 μm² per μm³ by 5 eV. The sphere's plasmon needs ε₁ near −3.5 and a small ε₂.", "From 5.35 eV to 6.61 eV, ε₁ is negative for one polarisation and positive for another, and that is the widest of several such stretches. But to count as hyperbolic it has to be larger in size than ε₂ in both, and no such range is 0.05 eV wide. Within that stretch it comes nearest at 6.40 eV, where ε is −1.5 + 6.5i at 50° from a and 0.88 + 6.0i at 23° from c."]}, "run_times": {"this_property": ["r²SCAN single point with independent-particle optics (6 atoms, 630 k-points, 315-point k-mesh for the optics, 108 bands, k·p interpolation between the k-points): 1.7 min on 4 vCPUs (AMD EPYC)."]}}